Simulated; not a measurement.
{"material": "ZrO2 with In on 12.5% of the cation sites and compensating vacancies on 3.12% of the O sites, stress-free", "wanted": "its permittivity, stiffness and piezoelectric constants", "series": ["ZrO2 with 4 X on cation sites and 2 anion vacancies, in a cell of 32 formula units, stress-free: the element X changes", "Fluorite oxides with 4 In on cation sites and 2 anion vacancies, in a cell of 32 formula units, stress-free: the host changes", "ZrO2 with 2n In on cation sites and n anion vacancies, in a cell of 32 formula units, stress-free: the number n changes"], "method": "Plane-wave PAW DFT in our DFT code, at 0 K, in a neutral periodic cell of 32 formula units, Zr28In4O62, with a smooth cutoff centred at 570 eV (510 in HSE06). Structures were searched with the learned potential PET-MAD, and relaxed on the forces of r²SCAN+rVV10. The cations are in one fixed quasi-random arrangement. Vacancies and guest anions are on the lowest sites that a search of each stress-free phase found. The search for the tetragonal phase leans against forms in which Hf and Zr lose their eighth bond, so such a form can lie lower. The cell's edges are relaxed and its angles held, but for the monoclinic one. Values in r²SCAN, PBEsol, LDA and HSE06 are each relaxed again in that functional, on its own lattice. Gaps are between the last filled and the first empty level on four k-points that include Γ, after a search for lower electronic states. Optical permittivities and Born charges are by perturbation theory, on k-points that our DFT code refines. The ions' harmonic response, the stiffness and the Berry phases are by finite differences on the k-point (¼, ¼, ¼), and in HSE06 on those four points.", "definitions": "Permittivities are relative and at fixed strain, stiffnesses are at fixed field, and piezoelectric constants are the proper ones. All are those of one domain, with no part from moving walls, hopping defects or a change of phase. Axes 1, 2 and 3 are x, y and z, which lie along or near each cell's a, b and c. In the polar phase a is the long axis, and c points along the polarisation as counted from the fluorite structure. The tetragonal phase has a cell like the fluorite's, and its fourfold axis is that of its largest shift, which is usually a. d33f is along c, with the plane across it clamped. A mean is a third of the trace. The effective polar frequency is that at which one vibration with all the Born charges' strength would give the ions' part of the permittivity. The shifts are means along axis 3, for a field or a strain along it, and linearity is tested only there. Coordinations are Hoppe's effective ones.", "known_errors": ["Mean errors of r²SCAN+rVV10 against measurements at room temperature, with marks that were set beforehand: monoclinic and polar fluorites' static permittivity, 17% on 4 values (mark 25%); bulk yttria-stabilised zirconia's static permittivity, 21% on 4 values (mark 20%) and 44% on 1 change with doping, which misses; doped tetragonal and cubic films' static permittivity, 41% on 6 values (mark 25%), which misses; yttria-stabilised zirconia's optical permittivity, 9% on 1 value (mark 10%).", "For HfO2 and its alloys alone, the sizes were off by these amounts: static permittivity −31 to +145% (8 values).", "For ZrO2 and its alloys alone, the sizes were off by these amounts: static permittivity −11 to +27% (6 values); optical permittivity +9% (1 value).", "Laboratories differ by up to about half on these permittivities. Stiffnesses, piezoelectric constants, strained films and uncompensated vacancies weren't checked against measurements.", "Against denser k-meshes, in one or two doped cells, the semilocal permittivities, stiffnesses and e33 moved by 0.2% at most, and the shears' e by under 2%, but the one k-point splits tetragonal HfO2's two equal principal values by up to 6%.", "In 16 polar cells VASP, along our DFT code's patterns of shifts, differed on average by 2.9% in the ions' part of ε33, 3.7% in e33 and 0.6% in C33.", "In 3 doped hafnias, the standard deviation between two or three quasi-random arrangements was 0 to 2% in the monoclinic phase's mean static permittivity, 1 to 5% in the polar one's, 18 to 39% in the tetragonal one's and 7 to 43% in e33.", "In 5 doped zirconias, the standard deviation between two or three quasi-random arrangements was 0 to 1% in the monoclinic phase's mean static permittivity, 1 to 10% in the polar one's, 2 to 7% in the tetragonal one's and 3 to 32% in e33."], "phases": {"polar orthorhombic (Pca2₁)": {"mean_static_permittivity": {"r²SCAN+rVV10": 25.5, "r²SCAN": 26.9, "PBEsol": 26.5, "LDA": 25.0, "HSE06": 26.2}, "static_permittivity_11_22_33": {"r²SCAN+rVV10": [21.1, 24.9, 30.4], "r²SCAN": [21.6, 26.2, 32.8], "PBEsol": [22.4, 26.6, 30.6], "LDA": [21.0, 24.8, 29.2], "HSE06": [21.0, 25.4, 32.2]}, "mean_optical_permittivity": {"r²SCAN+rVV10": 4.93, "r²SCAN": 4.91, "PBEsol": 5.39, "LDA": 5.37, "HSE06": 4.57}, "e33_C_per_m2": {"r²SCAN+rVV10": -1.43, "r²SCAN": -1.42, "PBEsol": -1.31, "LDA": -1.41, "HSE06": -1.34}, "e31_C_per_m2": {"r²SCAN+rVV10": -1.45, "r²SCAN": -1.83, "PBEsol": -1.39, "LDA": -0.89, "HSE06": -1.85}, "e32_C_per_m2": {"r²SCAN+rVV10": -1.57, "r²SCAN": -1.67, "PBEsol": -1.45, "LDA": -1.38, "HSE06": -1.58}, "e15_C_per_m2": {"r²SCAN+rVV10": -0.12, "r²SCAN": -0.2, "PBEsol": -0.14, "LDA": -0.03, "HSE06": -0.22}, "e24_C_per_m2": {"r²SCAN+rVV10": 0.66, "r²SCAN": 0.65, "PBEsol": 0.69, "LDA": 0.72, "HSE06": 0.6}, "d33_pm_per_V": {"r²SCAN+rVV10": -2.4, "r²SCAN": -2.1, "PBEsol": -2.2, "LDA": -2.8, "HSE06": -1.9}, "d31_pm_per_V": {"r²SCAN+rVV10": -2.5, "r²SCAN": -4.4, "PBEsol": -2.7, "LDA": -0.3, "HSE06": -4.7}, "d32_pm_per_V": {"r²SCAN+rVV10": -2.7, "r²SCAN": -2.7, "PBEsol": -2.5, "LDA": -2.7, "HSE06": -2.4}, "d15_pm_per_V": {"r²SCAN+rVV10": -2.0, "r²SCAN": -3.8, "PBEsol": -2.3, "LDA": -0.5, "HSE06": -4.5}, "d24_pm_per_V": {"r²SCAN+rVV10": 9.1, "r²SCAN": 9.0, "PBEsol": 10.1, "LDA": 10.1, "HSE06": 8.1}, "d33f_pm_per_V": {"r²SCAN+rVV10": -4.03, "r²SCAN": -4.1, "PBEsol": -3.87, "LDA": -3.94, "HSE06": -3.76}, "C11_C22_C33_GPa": {"r²SCAN+rVV10": [326, 364, 355], "r²SCAN": [305, 359, 354], "PBEsol": [313, 348, 340], "LDA": [345, 368, 356], "HSE06": [304, 371, 366]}, "C23_C13_C12_GPa": {"r²SCAN+rVV10": [127, 101, 136], "r²SCAN": [124, 92, 124], "PBEsol": [124, 100, 133], "LDA": [134, 116, 152], "HSE06": [127, 90, 123]}, "C44_C55_C66_GPa": {"r²SCAN+rVV10": [74, 62, 99], "r²SCAN": [74, 55, 92], "PBEsol": [69, 60, 94], "LDA": [73, 65, 102], "HSE06": [76, 52, 91]}, "Hill_bulk_and_shear_moduli_GPa": {"r²SCAN+rVV10": [196, 90], "r²SCAN": [188, 86], "PBEsol": [190, 85], "LDA": [208, 90], "HSE06": [189, 86]}, "gap_eV": {"r²SCAN+rVV10": 3.85, "r²SCAN": 3.89, "PBEsol": 3.32, "LDA": 3.35, "HSE06": 5.0}, "lattice_constants_A": {"r²SCAN+rVV10": [5.265, 5.081, 5.107], "r²SCAN": [5.284, 5.092, 5.122], "PBEsol": [5.257, 5.072, 5.098], "LDA": [5.209, 5.037, 5.057], "HSE06": [5.269, 5.077, 5.108]}, "what_explains_them_in_r²SCAN+rVV10": {"volume_per_cation_site_A3": 34.15, "density_g_per_cm3": 6.086, "by_element": {"In": {"coordination": 5.9, "bond_A": 2.17, "bader_charge_e": 2.0, "mean_born_charge_e": 3.59, "shift_against_O_pm_per_MV_per_cm": 1.15, "shift_against_O_pm_per_percent_of_strain": -1.29}, "Zr": {"coordination": 6.6, "bond_A": 2.141, "bader_charge_e": 2.68, "mean_born_charge_e": 5.3, "shift_against_O_pm_per_MV_per_cm": 1.11, "shift_against_O_pm_per_percent_of_strain": -1.02}, "O": {"coordination": 3.4, "bond_A": 2.143, "bader_charge_e": -1.34, "mean_born_charge_e": -2.63}}, "largest_shear_stress_that_the_held_shape_leaves_GPa": 0.8, "anions'_mean_polar_shift_A": 0.242, "vacancies'_and_guest_anions'_sites": [{"what": "anion vacancy", "bonded_sites": ["In", "Zr", "Zr"], "nearest_dopant_A": 2.1, "nearest_vacancy_A": 3.0}, {"what": "anion vacancy", "bonded_sites": ["In", "Zr", "Zr"], "nearest_dopant_A": 2.1, "nearest_vacancy_A": 3.0}], "effective_polar_frequency_per_cm": 289, "ions'_part_of_the_permittivity_33": {"linear": 25.5, "between fields of ±1 MV/cm": 25.7}, "with_the_ions_clamped": {"e33_C_per_m2": 0.53, "C33_GPa": 408}, "ions'_part_of_e33_C_per_m2": {"linear": -1.95, "between strains of ±0.5%": -1.96}}}, "tetragonal (P4₂/nmc)": {"mean_static_permittivity": {"r²SCAN+rVV10": 43.9, "r²SCAN": 52.0, "PBEsol": 48.1, "LDA": 38.1, "HSE06": 51.3}, "static_permittivity's_principal_values": {"r²SCAN+rVV10": [20.5, 49.4, 61.6], "r²SCAN": [20.6, 56.4, 79.0], "PBEsol": [22.0, 53.9, 68.4], "LDA": [22.1, 42.6, 49.7], "HSE06": [20.7, 54.0, 79.1]}, "mean_optical_permittivity": {"r²SCAN+rVV10": 5.01, "r²SCAN": 4.99, "PBEsol": 5.5, "LDA": 5.49, "HSE06": 4.65}, "Hill_bulk_and_shear_moduli_GPa": {"r²SCAN+rVV10": [192, 69]}, "gap_eV": {"r²SCAN+rVV10": 3.81, "r²SCAN": 3.82, "PBEsol": 3.24, "LDA": 3.3, "HSE06": 4.89}, "lattice_constants_A": {"r²SCAN+rVV10": [5.18, 5.098, 5.089], "r²SCAN": [5.203, 5.11, 5.1], "PBEsol": [5.166, 5.089, 5.079], "LDA": [5.104, 5.049, 5.041], "HSE06": [5.182, 5.094, 5.084]}, "share_of_Hf_and_Zr_with_eight_bonds_of_those_that_vacancies_allow": {"r²SCAN+rVV10": 1.0, "r²SCAN": 1.0, "PBEsol": 1.0, "LDA": 1.0, "HSE06": 1.0}, "what_explains_them_in_r²SCAN+rVV10": {"volume_per_cation_site_A3": 33.6, "density_g_per_cm3": 6.187, "by_element": {"In": {"coordination": 6.1, "bond_A": 2.193, "bader_charge_e": 2.0, "mean_born_charge_e": 3.59, "shift_against_O_pm_per_MV_per_cm": 2.24}, "Zr": {"coordination": 6.7, "bond_A": 2.156, "bader_charge_e": 2.69, "mean_born_charge_e": 5.39, "shift_against_O_pm_per_MV_per_cm": 2.34}, "O": {"coordination": 3.4, "bond_A": 2.159, "bader_charge_e": -1.35, "mean_born_charge_e": -2.67}}, "largest_shear_stress_that_the_held_shape_leaves_GPa": 0.4, "anions'_mean_tetragonal_shift_along_a_b_c_A": [0.23, 0.0, 0.02], "vacancies'_and_guest_anions'_sites": [{"what": "anion vacancy", "bonded_sites": ["In", "In", "Zr", "Zr"], "nearest_dopant_A": 2.1, "nearest_vacancy_A": 3.3}, {"what": "anion vacancy", "bonded_sites": ["In", "Zr", "Zr", "Zr"], "nearest_dopant_A": 2.1, "nearest_vacancy_A": 3.3}], "effective_polar_frequency_per_cm": 213, "ions'_part_of_the_permittivity_33": {"linear": 55.9, "between fields of ±1 MV/cm": 56.1}}}, "monoclinic (P2₁/c)": {"mean_static_permittivity": {"r²SCAN+rVV10": 18.7, "r²SCAN": 19.1, "PBEsol": 19.6, "LDA": 18.5, "HSE06": 18.6}, "static_permittivity's_principal_values": {"r²SCAN+rVV10": [16.1, 19.1, 20.8], "r²SCAN": [16.5, 19.6, 21.2], "PBEsol": [17.0, 20.0, 21.9], "LDA": [16.0, 18.8, 20.6], "HSE06": [16.2, 19.0, 20.5]}, "mean_optical_permittivity": {"r²SCAN+rVV10": 4.74, "r²SCAN": 4.71, "PBEsol": 5.15, "LDA": 5.14, "HSE06": 4.39}, "Hill_bulk_and_shear_moduli_GPa": {"r²SCAN+rVV10": [194, 84]}, "gap_eV": {"r²SCAN+rVV10": 3.94, "r²SCAN": 4.0, "PBEsol": 3.47, "LDA": 3.46, "HSE06": 5.14}, "lattice_constants_A": {"r²SCAN+rVV10": [5.333, 5.168, 5.203], "r²SCAN": [5.353, 5.184, 5.209], "PBEsol": [5.325, 5.162, 5.196], "LDA": [5.276, 5.121, 5.161], "HSE06": [5.34, 5.177, 5.189]}, "what_explains_them_in_r²SCAN+rVV10": {"angles_deg": [90.0, 90.0, 99.1], "volume_per_cation_site_A3": 35.4, "density_g_per_cm3": 5.872, "by_element": {"In": {"coordination": 6.0, "bond_A": 2.172, "bader_charge_e": 2.01, "mean_born_charge_e": 3.6, "shift_against_O_pm_per_MV_per_cm": 0.55}, "Zr": {"coordination": 6.5, "bond_A": 2.135, "bader_charge_e": 2.68, "mean_born_charge_e": 5.21, "shift_against_O_pm_per_MV_per_cm": 0.56}, "O": {"coordination": 3.4, "bond_A": 2.14, "bader_charge_e": -1.34, "mean_born_charge_e": -2.59}}, "largest_shear_stress_that_the_held_shape_leaves_GPa": 0.8, "vacancies'_and_guest_anions'_sites": [{"what": "anion vacancy", "bonded_sites": ["In", "Zr", "Zr"], "nearest_dopant_A": 2.1, "nearest_vacancy_A": 5.6}, {"what": "anion vacancy", "bonded_sites": ["In", "Zr", "Zr"], "nearest_dopant_A": 2.0, "nearest_vacancy_A": 5.6}], "effective_polar_frequency_per_cm": 344, "ions'_part_of_the_permittivity_33": {"linear": 14.3, "between fields of ±1 MV/cm": 14.3}}}}, "changes": {"from": "ZrO2, stress-free", "the polar phase's mean static permittivity": {"r²SCAN+rVV10": 0.5, "r²SCAN": 1.1, "PBEsol": 0.1, "LDA": 0.5, "HSE06": 1.4, "methods_agree_on_the_sign": "too close to tell"}, "the polar phase's e33, in C/m²": {"r²SCAN+rVV10": 0.23, "r²SCAN": 0.06, "PBEsol": 0.25, "LDA": 0.37, "HSE06": 0.07, "methods_agree_on_the_sign": "yes"}, "the polar phase's d33 with its plane clamped, in pm/V": {"r²SCAN+rVV10": 0.4, "r²SCAN": -0.2, "PBEsol": 0.42, "LDA": 0.82, "HSE06": -0.2, "methods_agree_on_the_sign": "no"}, "the tetragonal phase's mean static permittivity": {"r²SCAN+rVV10": -4.8, "r²SCAN": -4.8, "PBEsol": -3.4, "LDA": -2.1, "HSE06": -1.0, "methods_agree_on_the_sign": "yes"}, "the monoclinic phase's mean static permittivity": {"r²SCAN+rVV10": -1.1, "r²SCAN": -1.0, "PBEsol": -1.0, "LDA": -1.0, "HSE06": -0.6, "methods_agree_on_the_sign": "yes"}}, "r²SCAN+rVV10_structure_of_the_polar_phase": {"cell_A": [[10.529, 0.0, 0.0], [0.0, 10.162, 0.0], [0.0, 0.0, 10.214]], "fractional_positions": {"In": "0.9979 0.9900 0.9900; 0.7731 0.4990 0.7463; 0.4844 0.4903 0.4940; 0.5099 0.2645 0.2528", "Zr": "0.9826 0.9909 0.5007; 0.0154 0.7575 0.7498; 0.0175 0.7625 0.2489; 0.9833 0.4926 0.0031; 0.9894 0.4941 0.4989; 0.0154 0.2573 0.7545; 0.0144 0.2577 0.2540; 0.7606 0.9898 0.7543; 0.7604 0.9808 0.2461; 0.7328 0.7514 0.9925; 0.7362 0.7574 0.4991; 0.7666 0.4914 0.2569; 0.7295 0.2771 0.0032; 0.7439 0.2701 0.5199; 0.4835 0.9784 0.9866; 0.4855 0.9929 0.5034; 0.5146 0.7467 0.7410; 0.5151 0.7565 0.2471; 0.4792 0.4932 0.0040; 0.5089 0.2594 0.7512; 0.2635 0.9904 0.7475; 0.2719 0.9928 0.2495; 0.2343 0.7554 0.9995; 0.2359 0.7588 0.5005; 0.2650 0.4910 0.7495; 0.2628 0.4917 0.2518; 0.2315 0.2589 0.0032; 0.2353 0.2592 0.5016", "O": "0.8627 0.8555 0.8715; 0.8836 0.8579 0.6246; 0.8708 0.8519 0.3740; 0.8803 0.8794 0.1237; 0.9375 0.5950 0.8277; 0.8204 0.5901 0.5571; 0.9370 0.5894 0.3151; 0.8156 0.5915 0.0748; 0.8649 0.3559 0.8804; 0.8924 0.3579 0.6267; 0.8679 0.3557 0.3797; 0.8805 0.3554 0.1296; 0.9205 0.0978 0.8262; 0.8167 0.0935 0.5783; 0.9083 0.0990 0.3224; 0.6117 0.8828 0.8650; 0.6347 0.8924 0.6210; 0.6222 0.9021 0.3703; 0.6334 0.8935 0.1129; 0.6780 0.6559 0.8234; 0.5714 0.6597 0.5667; 0.6834 0.6624 0.3169; 0.5621 0.6626 0.0672; 0.6020 0.3778 0.8885; 0.6411 0.3841 0.6438; 0.6269 0.3755 0.3826; 0.6269 0.4048 0.1283; 0.6673 0.1350 0.8707; 0.5758 0.1557 0.5762; 0.6803 0.1493 0.1618; 0.3669 0.8555 0.8747; 0.3832 0.8578 0.6245; 0.3689 0.8562 0.3735; 0.3863 0.8554 0.1213; 0.4319 0.5865 0.8227; 0.3168 0.5958 0.5754; 0.4335 0.5901 0.3070; 0.3099 0.5872 0.0694; 0.3588 0.3536 0.8753; 0.3831 0.3518 0.6277; 0.3590 0.3601 0.3767; 0.3791 0.3544 0.1236; 0.4295 0.0878 0.8181; 0.3187 0.0914 0.5707; 0.4417 0.0888 0.3245; 0.3368 0.0973 0.0716; 0.1212 0.8891 0.8690; 0.1333 0.8947 0.6212; 0.1157 0.8990 0.3725; 0.1438 0.8914 0.1258; 0.1840 0.6583 0.8206; 0.0677 0.6605 0.5719; 0.1814 0.6611 0.3226; 0.0625 0.6647 0.0696; 0.1136 0.3921 0.8770; 0.1356 0.3926 0.6251; 0.1154 0.3924 0.3751; 0.1300 0.3946 0.1266; 0.1787 0.1538 0.8265; 0.0666 0.1570 0.5724; 0.1807 0.1568 0.3203; 0.0616 0.1610 0.0764"}}, "run_times": ["one phase's search with PET-MAD, and its r²SCAN+rVV10 relaxations in our DFT code, 6 runs (94 atoms): 960 to 3,839 s each on 8 vCPUs (AMD EPYC).", "r²SCAN+rVV10 relaxations and responses to fields and strains, for 3 phases, in our DFT code (94 atoms): 219 s on one H200.", "the phases relaxed again in r²SCAN, in our DFT code, with steps from PET-MAD (94 atoms): 151 s on 8 vCPUs (AMD EPYC).", "r²SCAN relaxations and responses to fields and strains, for 3 phases, in our DFT code (94 atoms): 91 s on one H200.", "the phases relaxed again in PBEsol, in our DFT code, with steps from PET-MAD (94 atoms): 91 s on 8 vCPUs (AMD EPYC).", "PBEsol relaxations and responses to fields and strains, for 3 phases, in our DFT code (94 atoms): 99 s on one H200.", "the phases relaxed again in LDA, in our DFT code, with steps from PET-MAD (94 atoms): 156 s on 8 vCPUs (AMD EPYC).", "LDA relaxations and responses to fields and strains, for 3 phases, in our DFT code (94 atoms): 101 s on one H200.", "HSE06 relaxations and responses to fields and strains, for 3 phases, in our DFT code (94 atoms): 358 s on one H200."]}